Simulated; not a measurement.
{"formula": "Yb3Ge5", "space_group": "P-62m", "property": "electric field gradients and quadrupole couplings", "method": {"name": "r²SCAN", "program": "dft", "known_error": "In our tests on 74 crystals, 83 quadrupole couplings of various elements lay typically 10% from the measured ones, and within 25% four times in five, though small ones can be far off."}, "notes": ["The gradients are for atoms at rest. Vzz is the tensor's principal value of largest size. A coupling is the size of eQVzz/h, for the isotope's tabulated quadrupole moment Q (Stone, IAEA, INDC(NDS)-0833, 2021). A site's number counts its element's sites in the structure's order.", "Spin–orbit coupling is left out, which can move the gradients at and beside Yb. In our tests it moved some heavy elements' by next to nothing, and Bi's in Bi₂Se₃ by over half.", "The remaining notes are on the crystal's structure and ground state.", "r²SCAN binds trivalent Yb too weakly, by about 0.6 eV for each Yb atom beyond its usual error, and divalent YbCl₂ by 0.4, in our tests against measurement. It also puts Yb's filled 4f levels too high, which narrows the gap of a compound of divalent Yb or closes it."], "caution": "The crystal's structure or ground state is in some doubt; see the notes after the results.", "structure": {"cell": {"a": 6.868, "c": 4.188}, "sites": [["Yb", "3f", 0.3563, 0, 0], ["Ge", "2d", "1/3", "2/3", 0.5], ["Ge", "3g", 0.7354, 0, 0.5]], "relaxed_in": "r²SCAN", "starting_structure": "a calculated one from the Materials Project"}, "values": {"sites": {"Yb": {"Vzz_1e21_V_per_m2": null}, "Ge1": {"Vzz_1e21_V_per_m2": -8.87, "asymmetry": 0.0, "Vzz_axis": "along c", "isotope": "73Ge", "quadrupole_coupling_size_MHz": 42.1, "highest_NQR_line_MHz": 7.01}, "Ge2": {"Vzz_1e21_V_per_m2": -13.1, "asymmetry": 0.31, "Vzz_axis": "along c", "isotope": "73Ge", "quadrupole_coupling_size_MHz": 62.0, "highest_NQR_line_MHz": 10.3}}}, "ground_state": {"method": "r²SCAN", "program": "dft", "energy_above_hull_meV_per_atom": 0, "magnetic_order": "none"}, "notes_on_the_results": {"notes": ["In 10²¹ V/m², Vzz comes out as −3.82 (asymmetry 0.44) at Yb. That isn't given as a value, since the f shell may be partly filled, and this calculation can't be relied on for which of its orbitals are filled.", "By Löwdin's projections, Ge1's p orbital along the axis of Vzz holds 1.10 electrons, and the two across it 0.86 each on average; Ge2's p orbital along the axis of Vzz holds 1.09 electrons, and the two across it 0.80 each on average. These counts move charge from anions to cations, so they compare only between sites with like neighbours, and to about 0.03 electron. In our tests such counts followed large changes of a gradient, but not always those of about 10%.", "The remaining notes are on the crystal's structure and ground state.", "Only estimates put some other structures of this formula higher, so one may still be lower. They rest partly on a stored DFT result in the DFT code's r²SCAN, and partly on a structure that a learned potential relaxed, and DFT didn't.", "Spin–orbit coupling takes the ground state's density of states at the Fermi level from 0.68 to 2.06 per eV per atom. So large a change may come from a sharp peak, and is then unreliable."]}, "run_times": {"this_property": ["r²SCAN single point with electric field gradients (8 atoms, 2,880 k-points): 33 s on 16 vCPUs (AMD EPYC).", "r²SCAN single point with electric field gradients (8 atoms, 1,500 k-points): 60 s on 4 vCPUs (AMD EPYC).", "r²SCAN single point (8 atoms, 588 k-points): 44 s on 4 vCPUs (AMD EPYC).", "Together these used 16 vCPU-minutes."]}}